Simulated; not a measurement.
{"formula": "NbOCl3", "space_group": "P4_2/mnm", "property": "infrared spectrum", "method": {"name": "r²SCAN+rVV10, from the harmonic vibrations at Γ and the Born charges, with the response to a field in r²SCAN", "program": "dft", "known_error": "In our tests of r²SCAN on 200 measured infrared and Raman lines of 41 crystals, half of the frequencies were within 1.6% and nine in ten within 7%, soft ones worst, but no intensity was compared with a measurement."}, "notes": ["By symmetry, the optical modes are 5A1g + 5B1g + 5B2g + 5Eg, seen in Raman spectra alone; 3A2u + 9Eu, seen in infrared spectra alone; and A1u + 5A2g + 4B1u + B2u, seen in neither.", "Only a few kinds of bond are examined in naming a mode's motion, so it may also stretch others.", "The lines are at their harmonic, transverse frequencies, and a negative one is imaginary. Stability away from Γ wasn't calculated. Intensities are areas, averaged over directions and for a mole of the formula as it's written. A relative one has the largest as 100, and is null where symmetry forbids the line. Brackets give the direction of the field that is absorbed. Only the main shares of the kinetic energy are given.", "The remaining notes are on the crystal's structure and ground state.", "A measured crystal that otherwise matches it is reported with a distortion to a lower symmetry, which the calculated one lacks.", "The gap of a halide in r²SCAN+rVV10 is typically 25 to 35% too narrow, by our tests."], "caution": "The crystal's structure or ground state is in some doubt; see the notes after the results.", "values": {"infrared_active_lines": 12, "strongest_line_cm-1": null, "as_calculated_for_the_unstable_structure": {"strongest_line_cm-1": 363, "its_intensity_km_per_mol": 3925, "total_intensity_km_per_mol": 7347, "highest_polar_longitudinal_frequency_cm-1": 809, "lines": [{"frequency_cm-1": -135, "symmetry": "A2u (∥ c)", "relative_intensity": 65, "raman_active": false, "kinetic_energy": "Nb 56%, Cl 35%", "motion": "stretches Nb–O"}, {"frequency_cm-1": -132, "symmetry": "B1u", "relative_intensity": null, "raman_active": false, "kinetic_energy": "Nb 61%, Cl 30%", "motion": "stretches Nb–O"}, {"frequency_cm-1": -109, "symmetry": "Eg", "relative_intensity": null, "raman_active": true, "kinetic_energy": "Nb 89%"}, {"frequency_cm-1": 25, "symmetry": "B1g", "relative_intensity": null, "raman_active": true, "kinetic_energy": "Cl 47%, Nb 47%"}, {"frequency_cm-1": 43, "symmetry": "B1u", "relative_intensity": null, "raman_active": false, "kinetic_energy": "Cl 53%, Nb 38%"}, {"frequency_cm-1": 48, "symmetry": "Eu (⊥ c)", "relative_intensity": 0, "raman_active": false, "kinetic_energy": "Nb 48%, Cl 40%"}, {"frequency_cm-1": 58, "symmetry": "A2g", "relative_intensity": null, "raman_active": false, "kinetic_energy": "Nb 58%, Cl 32%"}, {"frequency_cm-1": 69, "symmetry": "A2g", "relative_intensity": null, "raman_active": false, "kinetic_energy": "Cl 96%"}, {"frequency_cm-1": 79, "symmetry": "Eg", "relative_intensity": null, "raman_active": true, "kinetic_energy": "Cl 83%"}, {"frequency_cm-1": 88, "symmetry": "Eu (⊥ c)", "relative_intensity": 0, "raman_active": false, "kinetic_energy": "Cl 95%"}, {"frequency_cm-1": 89, "symmetry": "B1g", "relative_intensity": null, "raman_active": true, "kinetic_energy": "Cl 80%, Nb 19%"}, {"frequency_cm-1": 98, "symmetry": "A1g", "relative_intensity": null, "raman_active": true, "kinetic_energy": "Cl 45%, Nb 44%"}, {"frequency_cm-1": 105, "symmetry": "B2g", "relative_intensity": null, "raman_active": true, "kinetic_energy": "Nb 51%, Cl 32%, O 17%"}, {"frequency_cm-1": 110, "symmetry": "A1u", "relative_intensity": null, "raman_active": false, "kinetic_energy": "Cl 100%"}, {"frequency_cm-1": 114, "symmetry": "Eg", "relative_intensity": null, "raman_active": true, "kinetic_energy": "Cl 100%"}, {"frequency_cm-1": 123, "symmetry": "B2u", "relative_intensity": null, "raman_active": false, "kinetic_energy": "Cl 100%"}, {"frequency_cm-1": 126, "symmetry": "A1g", "relative_intensity": null, "raman_active": true, "kinetic_energy": "Cl 86%"}, {"frequency_cm-1": 130, "symmetry": "B2g", "relative_intensity": null, "raman_active": true, "kinetic_energy": "Cl 99%"}, {"frequency_cm-1": 134, "symmetry": "A2u (∥ c)", "relative_intensity": 0, "raman_active": false, "kinetic_energy": "Cl 99%"}, {"frequency_cm-1": 136, "symmetry": "B1u", "relative_intensity": null, "raman_active": false, "kinetic_energy": "Cl 99%"}, {"frequency_cm-1": 137, "symmetry": "Eu (⊥ c)", "relative_intensity": 0, "raman_active": false, "kinetic_energy": "Cl 88%"}, {"frequency_cm-1": 139, "symmetry": "Eg", "relative_intensity": null, "raman_active": true, "kinetic_energy": "Cl 100%"}, {"frequency_cm-1": 158, "symmetry": "B1g", "relative_intensity": null, "raman_active": true, "kinetic_energy": "Cl 49%, O 43%"}, {"frequency_cm-1": 162, "symmetry": "A2g", "relative_intensity": null, "raman_active": false, "kinetic_energy": "Cl 52%, O 37%"}, {"frequency_cm-1": 231, "symmetry": "Eu (⊥ c)", "relative_intensity": 1, "raman_active": false, "kinetic_energy": "Cl 84%"}, {"frequency_cm-1": 263, "symmetry": "Eu (⊥ c)", "relative_intensity": 6, "raman_active": false, "kinetic_energy": "O 52%, Cl 32%, Nb 15%"}, {"frequency_cm-1": 275, "symmetry": "A1g", "relative_intensity": null, "raman_active": true, "kinetic_energy": "Cl 86%"}, {"frequency_cm-1": 276, "symmetry": "B2g", "relative_intensity": null, "raman_active": true, "kinetic_energy": "Cl 88%"}, {"frequency_cm-1": 279, "symmetry": "Eu (⊥ c)", "relative_intensity": 2, "raman_active": false, "kinetic_energy": "Cl 59%, O 25%, Nb 16%"}, {"frequency_cm-1": 283, "symmetry": "A2g", "relative_intensity": null, "raman_active": false, "kinetic_energy": "O 51%, Cl 48%"}, {"frequency_cm-1": 283, "symmetry": "B1g", "relative_intensity": null, "raman_active": true, "kinetic_energy": "Cl 50%, O 49%"}, {"frequency_cm-1": 313, "symmetry": "Eu (⊥ c)", "relative_intensity": 2, "raman_active": false, "kinetic_energy": "O 87%"}, {"frequency_cm-1": 327, "symmetry": "A1g", "relative_intensity": null, "raman_active": true, "kinetic_energy": "O 82%"}, {"frequency_cm-1": 329, "symmetry": "B2g", "relative_intensity": null, "raman_active": true, "kinetic_energy": "O 81%"}, {"frequency_cm-1": 351, "symmetry": "Eg", "relative_intensity": null, "raman_active": true, "kinetic_energy": "O 91%", "motion": "stretches Nb–O"}, {"frequency_cm-1": 363, "symmetry": "A2u (∥ c)", "relative_intensity": 100, "raman_active": false, "kinetic_energy": "O 83%, Cl 17%", "motion": "stretches Nb–O"}, {"frequency_cm-1": 363, "symmetry": "B1u", "relative_intensity": null, "raman_active": false, "kinetic_energy": "O 83%, Cl 17%", "motion": "stretches Nb–O"}, {"frequency_cm-1": 382, "symmetry": "B1g", "relative_intensity": null, "raman_active": true, "kinetic_energy": "Cl 74%, Nb 25%"}, {"frequency_cm-1": 396, "symmetry": "Eu (⊥ c)", "relative_intensity": 7, "raman_active": false, "kinetic_energy": "Cl 84%, Nb 16%"}, {"frequency_cm-1": 419, "symmetry": "A1g", "relative_intensity": null, "raman_active": true, "kinetic_energy": "Cl 72%, Nb 27%"}, {"frequency_cm-1": 420, "symmetry": "Eu (⊥ c)", "relative_intensity": 4, "raman_active": false, "kinetic_energy": "Cl 62%, Nb 38%"}, {"frequency_cm-1": 425, "symmetry": "B2g", "relative_intensity": null, "raman_active": true, "kinetic_energy": "Cl 67%, Nb 31%"}, {"frequency_cm-1": 425, "symmetry": "A2g", "relative_intensity": null, "raman_active": false, "kinetic_energy": "Cl 72%, Nb 28%"}]}}, "structure": {"cell": {"a": 10.909, "c": 3.789}, "sites": [["Nb", "4f", 0.1273, 0.1273, 0], ["O", "4g", 0.3879, 0.6121, 0], ["Cl", "4g", 0.1069, 0.8931, 0], ["Cl", "8i", 0.108, 0.3352, 0]], "relaxed_in": "r²SCAN+rVV10", "starting_structure": "a calculated one from the Materials Project"}, "ground_state": {"method": "r²SCAN+rVV10", "program": "dft", "energy_above_hull_meV_per_atom": 5, "magnetic_order": "none"}, "notes_on_the_results": {"notes": ["No line or strength counts as a value, since the structure is unstable.", "The Born charges, as means over directions and each element's atoms, are 6.61 for Nb, −3.63 for O and −0.99 for Cl. A line's dipole needn't follow from the mean Born charges, since their principal values run from 4.04 to 10.80 for Nb, from −9.27 to −0.61 for O and from −1.94 to −0.27 for Cl.", "An imaginary frequency means that in r²SCAN+rVV10 the crystal would distort along that vibration. Moving the atoms along the vibration at 135i cm⁻¹ would lower the space group to P4_2nm.", "The remaining notes are on the crystal's structure and ground state.", "The crystal lies 5 meV per atom above another structure of this formula, a measured one (COD 1535257) in space group P-42_1m."]}, "run_times": {"this_property": ["r²SCAN+rVV10 finite-difference Γ-point phonons with their ground state (20 atoms, 32 k-points): 93 s on 16 vCPUs (Intel Xeon).", "r²SCAN DFPT permittivity and Born charges with their ground state (20 atoms, 32 k-points, further k-points of its own for the field's response): 16 s on 16 vCPUs (AMD EPYC).", "Together these used 29 vCPU-minutes."]}}